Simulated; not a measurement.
{"formula": "C9H9NO2S", "space_group": "P-1", "property": "spin–orbit splittings at the band edges", "method": {"name": "r²SCAN with spin–orbit coupling", "program": "dft", "known_error": "In our tests on 11 semiconductors with no atom heavier than tellurium, r²SCAN's split-off energies were typically 5% under the measured ones (in Carrier and Wei, arXiv:cond-mat/0403409), while its gaps are usually too narrow, and its spin splittings have had only one test against measurement (Sakano et al., arXiv:1205.3005)."}, "notes": ["The bands, and so the gap, were made self-consistent with spin–orbit coupling, with no atom moved.", "The crystal has an inversion, which with time reversal keeps every level twofold, so no band's spins are split.", "Coordinates of k are in the reciprocal axes of the conventional cell.", "The remaining notes are on the crystal's structure and ground state.", "In a crystal of molecules, the gap in r²SCAN+rVV10 was typically 35 to 45% narrower than by G₀W₀ in our tests."], "values": {"r²SCAN_gap_without_the_coupling_eV": 4.49, "r²SCAN_gap_with_the_coupling_eV": 4.49, "valence_top_at": "zone-boundary point k = (0.5, 0.5, 0)", "conduction_bottom_at": "near k = (0.46, 0.42, −0.17)", "valence_spin_splitting_meV": 0, "valence_spin_splitting_coefficient_α_eV_Å": 0, "conduction_spin_splitting_meV": 0, "conduction_spin_splitting_coefficient_α_eV_Å": 0}, "structure": {"cell": {"a": 5.435, "b": 8.09, "c": 10.355, "alpha": 79.96, "beta": 85.8, "gamma": 74.44}, "sites": [["C", "2i", 0.0216, 0.1238, 0.215], ["C", "2i", 0.0325, 0.8392, 0.1686], ["C", "2i", 0.1377, 0.9809, 0.1546], ["C", "2i", 0.1559, 0.6801, 0.1059], ["C", "2i", 0.1929, 0.1583, 0.7568], ["C", "2i", 0.1873, 0.7185, 0.4945], ["C", "2i", 0.2027, 0.8761, 0.7114], ["C", "2i", 0.3108, 0.0159, 0.6966], ["C", "2i", 0.3883, 0.6924, 0.0315], ["H", "2i", -0.0116, 0.7229, 0.5215], ["H", "2i", 0.0206, 0.6585, 0.0411], ["H", "2i", 0.1044, 0.2334, 0.2029], ["H", "2i", 0.2045, 0.838, 0.4317], ["H", "2i", 0.2026, 0.5635, 0.1809], ["H", "2i", 0.2739, 0.2689, 0.7454], ["H", "2i", 0.274, 0.6058, 0.4467], ["H", "2i", 0.311, 0.982, 0.096], ["H", "2i", 0.4866, 0.0116, 0.6394], ["O", "2i", 0.3161, 0.5385, 0.725], ["O", "2i", 0.3839, 0.3018, 0.3965], ["N", "2i", 0.4272, 0.2933, 0.0267], ["S", "2i", 0.3553, 0.6914, 0.6393]], "relaxed_in": "r²SCAN+rVV10", "starting_structure": "a measured one from the Crystallography Open Database"}, "ground_state": {"method": "r²SCAN+rVV10", "program": "dft", "energy_above_hull_meV_per_atom": 246, "magnetic_order": "none"}, "notes_on_the_results": {"notes": ["Without the coupling, neither edge is a threefold level that lies clear of the other bands, so no split-off energy is given.", "The remaining notes are on the crystal's structure and ground state.", "Its volume ends 7% smaller than in the measured structure from which it began. The calculation leaves out thermal and zero-point expansion."]}, "run_times": {"this_property": ["r²SCAN single point, 2 runs (44 atoms): 8 s (24 k-points) and 15 s (105 k-points) on 16 vCPUs (AMD EPYC).", "r²SCAN single point with band energies, 3 runs (44 atoms, 24 k-points): from 9 s (bands at 30 k-points) to 17 s (bands at 115 k-points) on 16 vCPUs, summing to 36 s.", "r²SCAN+SOC single point with band energies (44 atoms, 24 k-points, with a search for the band edges over many further k-points): 34 s on 16 vCPUs (AMD EPYC).", "Together these used 25 vCPU-minutes."]}}